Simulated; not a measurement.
{"formula": "CuSeO3", "space_group": "Pnma", "property": "dielectric response", "method": {"name": "r²SCAN finite displacements for the vibrations and the Born charges, by forces and Berry phases, and HSE06 perturbation theory for the electronic permittivity, at 0 K, in its magnetic order", "program": "dft", "known_error": "In our tests of this method on magnetic insulators in which HSE06 gave a value, most of them with a U, the electronic permittivity was typically 5% from the measured one (12 crystals, whose mean errors reached 10%), and the static one typically 7% (15, many measured at room temperature, whose mean errors reached 21%)."}, "notes": ["Perturbation theory here doesn't take r²SCAN with spin, so the electronic permittivity is HSE06's, on the same structure.", "The indices and the reflectance, at normal incidence, hold well below the gap and above the vibrations, and the polarisability is by Clausius and Mossotti's relation. A single permittivity is a mean over directions, and the single index and the reflectance follow from the mean electronic permittivity. The principal indices are listed lowest first, and the birefringence is their spread.", "Tensors have x along a and y in the plane of a and b, and a Born tensor is that of the atom at its site's listed position, with a row for each direction of the field. An element's sites are numbered in the structure's order.", "The listed frequencies are harmonic, at Γ and transverse, with each degenerate set given once. Stability away from Γ wasn't calculated.", "The remaining notes are on the crystal's structure and ground state.", "A real form can lie above another if it is made at high pressure or temperature. DFT can also misrank two forms, as r²SCAN puts rutile above anatase, and hcp Co above bcc.", "r²SCAN binds monovalent Cu in oxides too weakly against divalent Cu and the metal, by about 0.1 eV for each Cu atom in our test against measurement. So it makes Cu₂O unstable against CuO and Cu, though the real one is stable.", "r²SCAN can choose the wrong magnetic order, or give one to a crystal that really has none."], "caution": "Some of these results are doubtful; see the notes after them.", "values": {"static_permittivity": 9.86, "electronic_permittivity": 4.26, "ionic_permittivity": 5.6, "refractive_index": 2.06, "principal_refractive_indices": [1.997, 2.025, 2.165], "birefringence": 0.168, "reflectance_below_the_gap": 0.12, "electronic_polarisability_Å3_per_formula_unit": 7.32, "static_permittivity_tensor": [[6.65, 0, 0], [0, 9.96, 0], [0, 0, 13.0]], "electronic_permittivity_tensor": [[4.1, 0, 0], [0, 4.69, 0], [0, 0, 3.99]], "born_charges_e": [{"site": "Cu", "mean": 2.12, "tensor": [[2.42, 0.14, 0.02], [-0.55, 2.18, 0.15], [-0.29, 0.65, 1.76]]}, {"site": "Se", "mean": 3.2, "tensor": [[2.09, 0, 1.07], [0, 4.07, 0], [0.33, 0, 3.45]]}, {"site": "O1", "mean": -1.73, "tensor": [[-0.78, 0, -0.5], [0, -1.64, 0], [0.26, 0, -2.77]]}, {"site": "O2", "mean": -1.8, "tensor": [[-1.86, 0.22, -0.13], [1.14, -2.31, 0.25], [-0.28, 0.4, -1.22]]}], "infrared_active_frequencies_cm-1": [63, 98, 115, 136, 160, 162, 201, 209, 214, 224, 258, 274, 322, 348, 377, 377, 398, 483, 485, 487, 602, 609, 697, 801, 813], "permittivity_that_each_adds": [1.49, 0.07, 0.0, 0.11, 0.04, 0.05, 0.65, 0.04, 0.01, 0.73, 0.01, 0.27, 0.01, 0.08, 0.01, 0.05, 0.33, 0.13, 0.15, 0.25, 0.45, 0.03, 0.5, 0.13, 0.0], "other_optical_frequencies_cm-1": [96, 105, 141, 144, 154, 157, 167, 179, 180, 191, 215, 216, 250, 253, 267, 342, 347, 372, 385, 412, 425, 429, 455, 467, 499, 591, 640, 711, 735, 776, 782, 784], "highest_polar_longitudinal_frequency_cm-1": 844}, "structure": {"cell": {"a": 6.073, "b": 7.24, "c": 5.356}, "sites": [["Cu", "4a", 0, 0, 0], ["Se", "4c", 0.0453, 0.25, 0.4937], ["O", "4c", 0.068, 0.25, 0.1664], ["O", "8d", 0.2056, 0.0685, 0.5846]], "relaxed_in": "r²SCAN", "starting_structure": "a calculated one from the Materials Project"}, "ground_state": {"method": "r²SCAN", "program": "dft", "energy_above_hull_meV_per_atom": 16, "magnetic_order": "ferromagnetic"}, "notes_on_the_results": {"notes": ["Of the 5.60 that the ions add to the mean permittivity, 1.49 comes from the vibration at 63 cm⁻¹ (kinetic energy 46% Cu, 32% Se and 22% O), 0.73 from that at 224 cm⁻¹ (44% Cu, 43% O and 13% Se) and 0.65 from that at 201 cm⁻¹ (51% O and 43% Cu). The polar vibrations' mean frequency, weighted by what each adds and taken over inverse squares, is 114 cm⁻¹.", "The lowest optical vibration's kinetic energy is 46% Cu, 32% Se and 22% O, and the highest one's 89% O and 10% Se.", "Where the gap without exact exchange is narrow or closed, as it is here, HSE06's electronic permittivity can be far off.", "The structure's symmetry forbids piezoelectricity.", "For comparison, the crystal was relaxed again and calculated wholly in PBEsol, with a U of 7 eV on Cu. Its volume there is 2.3% smaller. That gives a mean electronic permittivity of 5.84 and a static one of 12.7, with the lowest vibration at 66 cm⁻¹. That relaxation, and any run in PBEsol with phonons or Berry phases, count in this record's times, but not in its values.", "The remaining notes are on the crystal's structure and ground state.", "The crystal lies 16 meV per atom above another structure of this formula, one from the Materials Project in space group Pbca.", "Without a U, the gap in r²SCAN of a compound with moments on an open d shell can be several times too narrow."]}, "run_times": {"this_property": ["r²SCAN finite-difference Γ-point phonons with their ground state (20 atoms, 96 k-points, spin-polarised): 8.9 min on 16 vCPUs (AMD EPYC).", "r²SCAN single point with Berry-phase polarisation, 18 runs (20 atoms, 210 k-points, spin-polarised): 86 s to 3.6 min each on 16 vCPUs, summing to 52 min.", "HSE06 single point (20 atoms, 36 k-points, spin-polarised): 61 s on 16 vCPUs (AMD EPYC).", "HSE06 DFPT permittivity and Born charges with their ground state (20 atoms, 36 k-points, spin-polarised): 19 min on 32 vCPUs (AMD EPYC).", "PBEsol+U single point, 5 runs (20 atoms, spin-polarised): from 11 s (24 k-points, light settings) to 40 s (180 k-points) on 4 vCPUs (AMD EPYC), summing to 95 s.", "PBEsol+U search for the lowest filling of the orbitals, 2 runs (20 atoms, spin-polarised, light settings): 11 s (18 k-points) and 87 s (12 k-points) on 4 vCPUs (AMD EPYC).", "PBEsol+U relaxation (20 atoms, 48 k-points, spin-polarised, 7 steps): 17 s on 16 vCPUs (AMD EPYC).", "PBEsol+U single point with band energies, 3 runs (20 atoms, 180 k-points, spin-polarised): from 14 s (bands at 15 k-points) to 22 s (bands at 73 k-points) on 16 vCPUs (AMD EPYC), summing to 54 s.", "PBEsol+U DFPT Γ-point phonons, permittivity and Born charges with their ground state (20 atoms, 72 k-points, 288-point k-mesh for the field's response in a reduced basis, spin-polarised): 14 min on 16 vCPUs (AMD EPYC).", "Together these used 31 vCPU-hours."]}}